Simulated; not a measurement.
{"formula": "La4Ti3O12", "space_group": "R-3", "property": "refractive index and optical absorption", "method": {"name": "r²SCAN by independent particles, moved to HSE06's gap, without excitons, local fields, phonons or spin–orbit coupling", "program": "dft", "known_error": "In our tests on 54 crystals with direct gaps over 1.2 eV, it missed the refractive index measured below the gap by 3% on average, while Abbe numbers were about a quarter too high, and absorption near the edge was often only half the measured."}, "notes": ["r²SCAN misplaces the f levels of La, so the transitions from or to them are unreliable.", "The onsets share the error of HSE06's gap. In our tests on 35 oxides of early transition metals to which it gave over 4 eV, HSE06's gap was always wider than the measured one, mostly an edge of absorption, by 1.0 eV on average.", "The remaining notes are on the crystal's structure and ground state.", "In a wide-gap oxide of Ti, V, Nb, Ta, Mo or W, the gap in r²SCAN is typically 0 to 15% below the measured edge of absorption, by our tests."], "structure": {"cell": {"a": 5.562, "c": 26.213}, "sites": [["La", "6c", 0, 0, 0.134], ["La", "6c", 0, 0, 0.2877], ["Ti", "3a", 0, 0, 0], ["Ti", "6c", 0, 0, 0.4245], ["O", "18f", -0.0011, 0.4408, 0.2921], ["O", "18f", 0.0056, 0.5697, 0.8778]], "relaxed_in": "r²SCAN", "starting_structure": "a measured one from the Crystallography Open Database"}, "values": {"refractive_index_at_long_wavelengths": 2.24, "electronic_permittivity": 5.02, "refractive_index_at_589_nm": 2.3, "refractive_index_at_589_nm_by_polarisation": {"across c": 2.34, "along c": 2.22}, "birefringence_at_long_wavelengths": 0.118, "birefringence_at_589_nm": 0.128, "abbe_number": 27, "onset_of_direct_absorption_at_1_per_μm_eV": 4.64, "onset_above_band_gap_eV": 0.06, "onset_of_direct_absorption_at_10_per_μm_eV": 4.85, "direct_absorption_at_589_nm_per_μm": 0, "efficiency_of_an_ideal_solar_cell_0.5_μm_thick_by_direct_absorption_percent": 0.0}, "measured": ["The measured optical gap is 3.9 eV, at an unstated temperature, from a diffuse-reflectance Tauc plot, on a powder, taken here to be of the form with space group R-3 (Ji et al., Physical Chemistry Chemical Physics, 2019).", "A measured optical gap includes the effect of vibrations, which usually narrow it, by as much as 1 eV in the widest gaps. The exciton's binding lowers it too, and only some calculations include that. It can lie above a calculated one where the gap is indirect or forbidden, or where it is read from a Tauc plot, which depends on the kind of transition that is assumed."], "ground_state": {"method": "r²SCAN", "program": "dft", "energy_above_hull_meV_per_atom": 9, "magnetic_order": "none"}, "notes_on_the_results": {"notes": ["Every transition is moved up by 1.14 eV, which makes the least direct gap 4.57 eV, as in HSE06. That is also its band gap.", "The transition across r²SCAN's least direct gap, at Γ, is weak: its Kane energy 2|p|²/m is 0.23 eV, as a mean over polarisations (0.34 across c and 0.00 along c). That is summed over the 2 transitions within about 0.03 eV of the lowest. The first transition at that point whose mean Kane energy is 1 eV or more lies 0.17 eV higher.", "The polarisations' onsets lie close together: their spread, from where one reaches 1 per μm to where all do, is 0.03 eV.", "Up to 12 eV, the mean ε₂, smoothed, has peaks of 6.2 at 6.0 eV and 6.8 at 10.0 eV."]}, "run_times": {"this_property": ["HSE06 single point with band energies (19 atoms, 25 k-points, bands at 1 k-point): 41 s on 16 vCPUs (AMD EPYC).", "r²SCAN single point with independent-particle optics, 2 runs (19 atoms, 81 k-points): 18 s (1 k-point for the optics, 92 empty bands) and 16 min (116 empty bands) on 4 vCPUs (AMD EPYC).", "Together these used 75 vCPU-minutes."]}}